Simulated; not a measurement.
{"formula": "TlY3O6", "space_group": "R-3", "property": "effective masses", "method": {"name": "r²SCAN without spin–orbit coupling or phonons, as the bare bands' conductivity masses, averaged over each edge's carriers at 300 K", "program": "The DFT code and BoltzTraP2 26.3.1", "known_error": "We have no test on bands as narrow as its holes', whose masses depend strongly on the functional, and whose real carriers often hop as small polarons, while in our tests the electrons' masses of 12 semiconductors were 8% off HSE06's."}, "notes": ["A carrier's mass is the harmonic mean over directions.", "The distance to the next band is the least at one k-point, among the states within 0.1 eV of the edge.", "Coordinates of k are in the reciprocal axes of the conventional cell.", "The remaining notes are on the crystal's structure and ground state.", "The gap in r²SCAN is typically 20 to 30% too narrow, by our tests."], "structure": {"cell": {"a": 9.609, "c": 11.24}, "sites": [["Tl", "3a", 0, 0, 0], ["Tl", "3b", 0, 0, 0.5], ["Y", "18f", 0.0402, 0.2657, 0.2076], ["O", "18f", 0.0253, 0.2206, 0.4023], ["O", "18f", 0.0284, 0.1887, 0.8683]], "relaxed_in": "r²SCAN", "starting_structure": "a calculated one from the Alexandria database"}, "values": {"electron_mass_mₑ": 0.59, "electron_masses_by_direction_mₑ": {"in the ab plane": 0.52, "along c": 0.84}, "electron_density_of_states_mass_mₑ": 0.59, "effective_density_of_conduction_states_at_300_K_per_cm3": 1.1e+19, "conduction_bottom_at": "Γ", "distance_to_the_next_conduction_band_eV": 1.22, "hole_mass_mₑ": 3.2, "hole_masses_by_direction_mₑ": {"in the ab plane": 2.5, "along c": 6.8}, "hole_density_of_states_mass_mₑ": 8.5, "effective_density_of_valence_states_at_300_K_per_cm3": 6.2e+20, "valence_top_at": "zone-boundary point k = (0.5, 0.5, 0)", "distance_to_the_next_valence_band_eV": 0.0}, "ground_state": {"method": "r²SCAN", "program": "dft", "energy_above_hull_meV_per_atom": 30, "magnetic_order": "none"}, "run_times": {"this_property": ["r²SCAN single point with band energies, 6 runs (20 atoms, 32 k-points): from 6 s (bands at 41 k-points) to 39 s (bands at 320 k-points) on 16 vCPUs (Intel Xeon), summing to 2.2 min.", "BoltzTraP2, band interpolation and Boltzmann transport (20 atoms, 5 bands, 566 irreducible k-points): 15 s on 4 vCPUs (Intel Xeon).", "Together these used 37 vCPU-minutes."]}}